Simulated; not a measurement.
{"series": "A molecule breaks one of a surface atom's bonds (the etchant: X₂; the proton's relay: none; the surface: Si(100)-(2×1), with one X on each dimer atom; the site: 1; the bond: to *SiX (a dimer bond); the atom's end groups: X; the atom's bonds to the solid: 3; the atom's replaced neighbours: 2 Ge)", "what_changes": "the halogen X", "about": "These values are gathered from the members' own records, and the series may have further members that aren't given here. A pair of members is compared in the methods that have both. The methods disagree on it if two put it in opposite orders, each by more than any stated margin, and it's otherwise too close to tell if one is within that margin. Signs are counted likewise. A percentage is null where the mean size is within the margin. Agreement between methods doesn't show that they're right.", "quantities": [{"quantity": "the reaction energy, in eV", "methods_and_checks": ["Plane-wave PAW DFT on slabs in the DFT code, with no zero-point terms. A learned potential proposed the structures, r²SCAN+rVV10 converged them, and any other method is a single point on those. Where 17 saddles from the same search were set against experiments, mostly for small molecules on silicon and metals, r²SCAN+rVV10's energy from the gas was off by 0.38 eV on average (70% of their mean size), and too low in 16. Against seven measured activation energies of eliminations from silanes, halodisilanes and germanes in the gas, r²SCAN+rVV10 with zero-point terms was off by 0.18 eV on average (8%), and missed our mark on the changes between like reactions (0.28 eV off, or about 100% of their mean size). On those molecules ωB97M-V (7%) and CCSD(T) (5%) met our marks. The highest step of one atom's removal didn't predict the measured activation energies of eight whole etches of Si and SiO₂, and missed our mark. Three of those, all by halogens or their atoms, had a stage for which no path to a stable product was found, and the other five were off by 0.8 eV on average (about 80%). RPBE has no dispersion term, so can put a state that dispersion binds, as it does a large adsorbed molecule, far too high. The methods' agreement is therefore also counted without it."], "members": [{"member": "F", "note": "Its own record lists a doubt. A search for the etchant's first reaction there has a record of its own.", "r²SCAN+rVV10": -8.57, "HSE06-D3(BJ)": -8.26, "rev-vdW-DF2": -8.02, "RPBE": -7.26, "ωB97M-V": -8.67}, {"member": "Cl", "note": "Its own record lists a doubt. A search for the etchant's first reaction there has a record of its own.", "r²SCAN+rVV10": -1.65, "HSE06-D3(BJ)": -1.56, "rev-vdW-DF2": -1.47, "RPBE": -0.02, "ωB97M-V": -1.83}], "agreement": {"margin": 0.03, "all methods but RPBE": {"on_each_member's_sign": {"agree": 2, "disagree": 0}, "on_each_pair's_order": {"agree": 1, "disagree": 0}}, "all methods": {"on_each_member's_sign": {"agree": 1, "disagree": 0, "too_close_to_tell": 1}, "on_each_pair's_order": {"agree": 1, "disagree": 0}}, "HSE06-D3(BJ) against r²SCAN+rVV10": {"on_each_member's_sign": {"agree": 2, "disagree": 0}, "on_each_pair's_order": {"agree": 1, "disagree": 0}, "mean_difference": 0.2, "mean_absolute_difference_as_percent_of_the_mean_size": 3.9, "mean_absolute_difference_in_changes_between_members_as_percent_of_their_mean_size": 3.2}, "rev-vdW-DF2 against r²SCAN+rVV10": {"on_each_member's_sign": {"agree": 2, "disagree": 0}, "on_each_pair's_order": {"agree": 1, "disagree": 0}, "mean_difference": 0.365, "mean_absolute_difference_as_percent_of_the_mean_size": 7.1, "mean_absolute_difference_in_changes_between_members_as_percent_of_their_mean_size": 5.3}, "ωB97M-V against r²SCAN+rVV10": {"on_each_member's_sign": {"agree": 2, "disagree": 0}, "on_each_pair's_order": {"agree": 1, "disagree": 0}, "mean_difference": -0.14, "mean_absolute_difference_as_percent_of_the_mean_size": 2.7, "mean_absolute_difference_in_changes_between_members_as_percent_of_their_mean_size": 1.2}, "RPBE against r²SCAN+rVV10": {"on_each_member's_sign": {"agree": 1, "disagree": 0, "too_close_to_tell": 1}, "on_each_pair's_order": {"agree": 1, "disagree": 0}, "mean_difference": 1.47, "mean_absolute_difference_as_percent_of_the_mean_size": 28.8, "mean_absolute_difference_in_changes_between_members_as_percent_of_their_mean_size": 4.6}}}]}